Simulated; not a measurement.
{"formula": "Sr4GaMoO8", "space_group": "Cmmm", "property": "lattice thermal conductivity", "of": {"temperature_K": 300}, "method": {"name": "harmonic phonons by finite displacements in r²SCAN+U", "program": "Our DFT code for the forces and phonopy 4.13 for the interpolation, with our own scripts for the force constants and sums", "known_error": "In our tests of r²SCAN, 11 of 136 crystals with a measured structure had an imaginary mode, and in 7 crystals whose lowest mode was at 20i to 73i cm⁻¹, VASP's lay within 9 cm⁻¹ of it."}, "notes": ["The remaining notes are on the crystal's structure and ground state.", "The gap in r²SCAN+U may be too narrow, but a U on Mo or W can also open a gap in a crystal that is really a metal.", "r²SCAN+U can choose the wrong magnetic order, or give one to a crystal that really has none.", "A U can give moments to a compound with one d electron that really has none, as it does the metal SrVO₃, and VO₂, whose ions really pair."], "caution": "Some of these results are doubtful; see the notes after them.", "values": {"conductivity_W_per_m_K": null}, "structure": {"cell": {"a": 5.487, "b": 12.633, "c": 5.554}, "sites": [["Sr", "4i", 0, 0.3515, 0], ["Sr", "4j", 0, 0.1452, 0.5], ["Ga", "2a", 0, 0, 0], ["Mo", "2c", 0.5, 0, 0.5], ["O", "4i", 0, 0.1579, 0], ["O", "4j", 0, 0.3391, 0.5], ["O", "8o", 0.2549, 0, 0.2508]], "relaxed_in": "r²SCAN+U (U = 2.7 eV on Mo)", "starting_structure": "a guess, made by putting other elements into another crystal's structure, and relaxing or resizing it with learned potentials"}, "ground_state": {"method": "r²SCAN+U", "program": "our DFT code", "energy_above_hull_meV_per_atom": 0, "magnetic_order": "antiferromagnetic"}, "notes_on_the_results": {"notes": ["No conductivity was calculated, since the Boltzmann equation needs every phonon to be real.", "There are imaginary modes at 6 of the 6 wavevectors that were calculated. The lowest calculated mode is 348i cm⁻¹ at Γ. It has 100% of its kinetic energy on O. O moves furthest. So the crystal, as calculated, would distort at 0 K."]}, "run_times": {"this_property": ["Our DFT code, r²SCAN+U single point, 65 runs (spin-polarised): from 47 s (28 atoms, 64 k-points) to 3.0 min (56 atoms, 32 k-points) on 16 vCPUs, summing to 89 min.", "Our DFT code, PBEsol+U single point, 2 runs (28 atoms, 24 k-points, spin-polarised): 22 to 24 s each on 4 vCPUs (AMD EPYC).", "Our DFT code, PBEsol+U single point (28 atoms, 135 k-points, spin-polarised): 14 s on 16 vCPUs (AMD EPYC).", "Our DFT code, PBEsol+U search for the lowest filling of the orbitals (28 atoms, 16 k-points, spin-polarised, light settings): 1.9 min on 4 vCPUs (Intel Xeon).", "Our DFT code, PBEsol+U relaxation (28 atoms, 24 k-points, spin-polarised, 6 steps): 15 s on 16 vCPUs (AMD EPYC).", "Our DFT code, PBEsol+U single point with band energies, 2 runs (28 atoms, 135 k-points, spin-polarised): 17 s (bands at 24 k-points) and 24 s (bands at 47 k-points) on 16 vCPUs (AMD EPYC).", "Our DFT code, PBEsol+U DFPT permittivity and Born charges with their ground state (28 atoms, 81 k-points, further k-points of its own for the field's response, spin-polarised): 90 s on 16 vCPUs (AMD EPYC).", "phonopy, phonon spectrum and thermal properties from given force constants (14 atoms): 4 s on 4 vCPUs (AMD EPYC).", "phonopy, phonon density of states from given force constants (14 atoms): 3 s on 4 vCPUs (AMD EPYC).", "Together these used 25 vCPU-hours."]}}